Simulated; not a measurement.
{"formula": "FrRa2Zn2F9", "space_group": "R3m", "property": "band gap", "method": {"name": "HSE06, without phonons or spin–orbit coupling, but for the values that name the coupling", "program": "dft"}, "notes": ["The change that spin–orbit coupling makes to the gap is from HSE06 made self-consistent with it.", "The remaining notes are on the crystal's structure and ground state.", "Nearly all the compounds of Fr and Ra from which the hull is built are copies of like elements' compounds, so a missing competing phase is likelier than usual."], "values": {"band_gap_eV": 6.97, "gap_type": "direct", "valence_top_at": "Γ", "conduction_bottom_at": "Γ", "least_direct_gap_eV": 6.97, "band_gap_with_spin_orbit_eV": 6.42, "least_direct_gap_with_spin_orbit_eV": 6.42}, "structure": {"cell": {"a": 5.991, "c": 21.732}, "sites": [["Fr", "3a", 0, 0, 0], ["Ra", "3a", 0, 0, 0.2154], ["Ra", "3a", 0, 0, 0.4235], ["Zn", "3a", 0, 0, 0.6084], ["Zn", "3a", 0, 0, 0.825], ["F", "9b", 0.1595, 0.8405, 0.5444], ["F", "9b", 0.1652, 0.8348, 0.3173], ["F", "9b", 0.1652, 0.8348, 0.7805]], "relaxed_in": "r²SCAN", "starting_structure": "a guess, made by putting other elements into another crystal's structure, with its cell estimated from like compounds, by learned potentials and a fit to DFT's volumes"}, "ground_state": {"method": "r²SCAN", "program": "dft", "energy_above_hull_meV_per_atom": 15, "band_gap_eV": 5.47, "band_gap_with_spin_orbit_eV": 5.32, "magnetic_order": "none"}, "notes_on_the_results": {"on_the_method": {"known_error": "In our tests on 19 halides to which it gave over 6 eV, HSE06 was 2 eV narrower than the measured gap on average."}}, "run_times": {"this_property": ["HSE06 single point with band energies, 2 runs (14 atoms, 25 k-points): 14 s (bands at 3 k-points) and 28 s (bands at 1 k-point) on 16 vCPUs.", "HSE06+SOC single point with band energies (14 atoms, 25 k-points, bands at 1 k-point): 13 min on 32 vCPUs (Intel Xeon).", "Together these used 7.0 vCPU-hours."]}}